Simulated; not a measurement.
{"formula": "Ta2Rh5Pt", "space_group": "Pbam", "property": "optical response and colour of a metal", "method": {"name": "r²SCAN", "program": "dft", "known_error": "In our tests on 21 metals, its reflectance near 633 nm missed the measured one by 4 percentage points in the median, but by 19 to 28 in copper, TiN and AuAl₂, and in an earlier test by 38 in VN."}, "notes": ["The spectrum is that of independent particles, without local fields or spin–orbit coupling. The free electrons' damping isn't calculated, but taken as 0.1 eV. The transitions between bands are smeared by 0.1 eV, and their lifetimes, which would smooth peaks and dips, are left out.", "A reflectance is a flat surface's at normal incidence, and the colour is that of its mirror reflection in daylight. They and ε are means over polarisations. The film is free-standing and has that mean ε, and the sunlight is AM1.5G. The sphere is far smaller than the wavelength, and a value for a range is a mean over photon energy. The dip is the lowest clear local minimum from 390 to 750 nm, and its place is only rough.", "The lowest plasmon is taken as the first energy at which ε₁ rises through zero with an ε₂ under 2, or under 5 if that zero is sharp. The strongest peak of energy loss can lie far higher. Over 8 eV ε₁ often grazes zero, so the plasmon can be many eV wide, and another zero could have counted. Its energy hasn't been tested against measurement."], "structure": {"cell": {"a": 5.475, "b": 10.954, "c": 3.894}, "sites": [["Ta", "4g", 0.2414, 0.1279, 0], ["Rh", "2b", 0, 0, 0.5], ["Rh", "4g", 0.2485, 0.3742, 0], ["Rh", "4h", 0.0042, 0.7505, 0.5], ["Pt", "2d", 0, 0.5, 0.5]], "relaxed_in": "r²SCAN", "starting_structure": "a guess, made by putting other elements into another crystal's structure, and relaxing or resizing it with learned potentials"}, "values": {"unscreened_plasma_energy_of_free_electrons_eV": 4.89, "least_unscreened_plasma_energy_over_polarisations_eV": 4.74, "polarisation_of_plasmon_and_onset": "none, as they are those of the mean ε", "lowest_plasmon_eV": 9.91, "interband_onset_eV": null, "reflectance_percent": {"450 nm": 60, "550 nm": 62, "633 nm": 59, "650 nm": 57}, "permittivity_at_633_nm": {"ε1": 27, "ε2": 36}, "dip_in_reflectance": {"wavelength_nm": 720, "reflectance_percent": 52}, "interband_ε2": {"0.5 eV": 13, "0.75 eV": 22, "1 eV": 32, "1.25 eV": 33, "1.5 eV": 29, "2 eV": 39, "3 eV": 40, "5 eV": 10}, "colour_CIELAB": {"L*": 82, "a*": 0, "b*": 1, "C*": 1}, "sunlight_absorbed_by_an_opaque_piece_percent": 41, "daylight_through_a_10_nm_film_percent": 10, "width_of_hyperbolic_range_eV": 0.0, "absorption_of_a_small_sphere_in_water_um2_per_um3": {"400 to 700 nm": 6.1, "700 to 1350 nm": 3.5}, "mean_interband_ε2_from_800_to_2500_nm": 27}, "ground_state": {"method": "r²SCAN", "program": "dft", "energy_above_hull_meV_per_atom": 0, "magnetic_order": "none"}, "notes_on_the_results": {"notes": ["The free electrons' plasma energy is 4.89 eV (5.0 along a, 4.7 along b and 5.0 along c). The mean ε₁ first rises through zero at 0.72 eV, but with an ε₂ of 26 that is too damped to count as a plasmon. The lowest zero that is sharp, or has little loss, is the plasmon at 9.91 eV.", "Up to 8 eV, the mean ε₂ of the transitions between bands has local peaks of 34 at 1.2 eV, 45 at 2.1 eV and 41 at 3.1 eV. It is already over 1 at 0.3 eV, the lowest energy that is looked at, so no onset is given. A clear window, in which it stays under 1 just above the plasmon, is looked for only where the plasmon lies under 5 eV.", "Between 0.5 and 5 eV, a small sphere of it in water absorbs with its most prominent peak at 1.61 eV, where its cross-section for each volume is 4.5 μm² per μm³ and ε is 13 + 26i for the polarisation that absorbs most. By 5 eV that cross-section has risen further, to 40. The sphere's plasmon needs ε₁ near −3.5 and a small ε₂."]}, "run_times": {"this_property": ["r²SCAN single point with independent-particle optics (16 atoms, 252 k-points, 126-point k-mesh for the optics, 284 bands, k·p interpolation between the k-points): 7.8 min on 4 vCPUs (Intel Xeon)."]}}